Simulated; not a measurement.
{"formula": "Be2SiO4", "space_group": "R-3", "property": "the elastic constants, and the bulk, shear and Young's moduli", "method": {"name": "small strains, starting from the crystal as relaxed in optB88-vdW", "program": "VASP 6.6.1", "run_in": "optB88-vdW", "as_run": ["VASP strained the relaxed crystal, in optB88-vdW."], "in_general": "The cell is strained slightly along each independent direction, its atoms are relaxed, and the elastic constants are read from the stresses, in the ground state's own method and magnetic order. The moduli are Hill's means for a dense polycrystal at 0 K. They say how a perfect crystal gives at first, and nothing of when it yields or breaks. Our DFT code, VASP or ABINIT gives the forces and stresses, and our own scripts fit the constants to them. Outside our DFT code they also relax the atoms, and they correct VASP's stress for its cutoff."}, "notes": ["VASP strained the relaxed crystal, in optB88-vdW."], "structure": {"cell": {"a": 12.539, "c": 8.299}, "sites": [["Be", "18f", 0.0158, 0.21, 0.4156], ["Be", "18f", 0.0175, 0.2116, 0.0844], ["Si", "18f", 0.016, 0.2115, 0.7499], ["O", "18f", 0.0003, 0.6673, 0.5834], ["O", "18f", 0.0868, 0.2088, 0.5844], ["O", "18f", 0.0878, 0.2095, 0.2498], ["O", "18f", 0.0879, 0.2099, 0.9156]], "relaxed_in": "optB88-vdW", "starting_structure": "a measured one from the Crystallography Open Database"}, "values": {"bulk_modulus_in_GPa": 181, "shear_modulus_in_GPa": 97, "Young's_modulus_in_GPa": 247}, "notes_on_the_results": {"notes": ["Elastic constants in GPa (atoms relaxed under strains of about 1%, x along a and y in the plane of a and b): C₁₁ = 314, C₁₂ = 135, C₁₃ = 86.6, C₃₃ = 382, C₄₄ = 85.8, C₁₄ = 0.2, C₁₅ = 0.0.", "A polycrystal, by Hill's mean: bulk modulus 181 GPa, shear modulus 97.1 GPa, Young's modulus 247 GPa, Poisson's ratio 0.27."]}, "run_times": {"this_calculation": ["The learned potential PET-OMat, finite-difference Hessian to precondition DFT's relaxation, 5 runs (42 atoms): 20 to 24 s each on 4 vCPUs (AMD EPYC), summing to 1.9 min.", "VASP, optB88-vdW relaxation in a fixed cell for the elastic constants, 5 runs (42 atoms, 4×4×4 k-mesh): from 5.4 min (2 steps) to 27 min (3 steps) on 32 vCPUs (AMD EPYC), summing to 73 min.", "Together these used 39 vCPU-hours."]}}